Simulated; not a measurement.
{"material": "amorphous La₂Hf₂O₇", "defect": "interstitial Na", "method": "These results are calculated by density functional theory, in the hybrid HSE06 unless a key names another functional. The film is modelled by 6 periodic cells, with no surface, which were chosen from 8 for a low energy and a wide gap. First the learned potential PET-MAD-S 1.6 quenched them from the melt at about 80 K/ps, with springs to keep hot anions from pairing. r²SCAN then aged each by keeping whichever of over 100 local disturbances lowered it, and r²SCAN+rVV10 relaxed it to zero stress. Plain r²SCAN then relaxed its atoms once more. Each site is a random hollow of a cell. The film only relaxes about the defect, and isn't melted or annealed with it, so an impurity that was there during growth may be bonded otherwise. The search can move the defect by a bond or more, and to another place at each charge. Our plane-wave PAW DFT code relaxed each charge at fixed volume and spin, first in r²SCAN (500 eV) from distorted starts and from the neighbouring charges' structures, and then in HSE06 (450 eV) from the best of those, at Γ. Spin–orbit coupling and zero-point motion are left out. Charged cells have Kumagai and Oba's correction, and vertical levels that of Gake et al., both in our own code, with the film's dielectric constants from perturbation theory in r²SCAN, at Γ in one to three of its cells.", "known_error": "In our tests, mostly on vacancies, H and main-group guests in oxides and nitrides, a site's thermodynamic level in HSE06 moved by 0.05 eV in VASP at the same structures (root mean square), by 0.2 in a cell four times as large, and by 0.2 with 60% more starts, which moved a mean of six sites by 0.1. Most hardly moved, and a few by 1 eV or more. Those starts moved HSE06's vertical levels by 0.4 eV, and formation energies in both HSE06 and r²SCAN by 0.2, apart from two sites in Si₃N₄. Where we compared them, HSE06's gaps of such cells lay from about 1.5 eV under measured ones (SiO₂ and AlN) to about 1 over (Nb₂O₅), so whether a level near an edge is in a real film's gap isn't settled.", "check_against_measurements": "In HSE06, eleven vertical levels in amorphous oxides were 0.9 eV from measured absorption, photoemission and detrapping energies (root mean square), which misses our bar of 0.6, though an absorption also has the attraction that these leave out. The error in a change was 1.2 eV, against 2.1 for predicting none. HSE06's thermodynamic levels in two silicate glasses failed against redox potentials in melts: under 80% of pairs were in order, and changes were worse than predicting none. A melt compensates each charge and these cells don't, and the errors follow the defect's charge, by about 1 eV for each unit.", "definitions": "A level is the Fermi level at which two relaxed charges are equal in energy, whatever barrier lies between them. A vertical level keeps the atoms of its first charge, and has no attraction between electron and hole. Each method's edges are its own highest filled and lowest empty levels of the same cell with nothing added. They can be tail states, and they and the film's own traps can lie on the miscoordinated atoms that a fast quench leaves. U is the level at which a charge gains an electron less that at which it loses one. It is given only at sites where every carrier is on or beside the defect, and the spin on the Na changes in both steps with no bond between anions made or broken, so its mean needn't be the difference of the mean levels. A carrier counts as spread if under about half of it lies in a sphere of 15 atoms' volume. So small a cell can't hold a shallow, hydrogen-like state. A state with no unpaired electron is spin-restricted. Each method has its own state of each charge, which is the lowest that it found, except that one with a spread carrier has to be 0.7 eV lower to count, and one with a carrier trapped elsewhere 0.5 eV. Charges that weren't tried can be lower, as the film itself can trap further carriers. A bond is any contact within 0.45 Å of the covalent radii's sum that no third atom bridges at over 80°. Formation energies have the Fermi level at the method's own valence edge, and exchange atoms with bcc Na. They leave out what the glass itself gained, where undoing the defect shows a gain. If the Na held all the change, its formal valence would be the charge. An atom's spin or share is that in its Voronoi cell.", "charges_tried": ["+1", "0"], "site": "6 of 6", "place_angstrom": [5.25, 3.49, 8.43], "the_host_cells_atoms_by_number_of_bonds_in_r2scan": {"Hf": {"5": 4, "6": 14, "7": 2}, "La": {"6": 4, "7": 9, "8": 5, "9": 2}, "O": {"2": 1, "3": 21, "4": 42, "5": 6}}, "structure_before_relaxing_made_from_the_r2scan_host": {"lattice_angstrom": [[11.973, 0.012, -0.016], [0.012, 11.508, 0.212], [-0.016, 0.212, 11.864]], "positions_angstrom": {"Hf1": [10.9, 8.78, 0.99], "Hf2": [3.92, 0.86, 1.84], "Hf3": [9.45, 5.46, 1.8], "Hf4": [9.27, 10.2, 3.89], "Hf5": [8.65, 1.18, 5.83], "Hf6": [4.25, 6.59, 11.87], "Hf7": [7.17, 8.14, 1.82], "Hf8": [6.09, 4.37, 1.38], "Hf9": [9.15, 7.22, 5.05], "Hf10": [11.03, 8.84, 9.64], "Hf11": [0.16, 7.12, 3.67], "Hf12": [0.61, 10.91, 2.6], "Hf13": [4.72, 2.57, 11.09], "Hf14": [8.32, 10.14, 11.08], "Hf15": [2.32, 0.95, 8.49], "Hf16": [7.51, 0.7, 1.78], "Hf17": [5.43, 7.11, 8.13], "Hf18": [0.5, 5.85, 0.44], "Hf19": [10.63, 4.83, 9.7], "Hf20": [2.55, 6.43, 5.72], "La21": [7.87, 6.75, 10.68], "La22": [3.52, 3.91, 7.59], "La23": [8.17, 9.4, 7.57], "La24": [10.73, 2.1, 3.0], "La25": [4.81, 10.02, 10.86], "La26": [6.11, 0.85, 8.06], "La27": [2.03, 1.14, 5.18], "La28": [2.38, 4.13, 2.82], "La29": [5.77, 9.95, 4.69], "La30": [3.11, 8.36, 2.64], "La31": [7.88, 4.62, 7.47], "La32": [3.19, 9.53, 7.08], "La33": [0.95, 2.59, 11.42], "La34": [10.92, 1.36, 8.3], "La35": [1.48, 6.65, 9.14], "La36": [11.65, 9.63, 6.37], "La37": [8.36, 2.73, 11.12], "La38": [5.54, 2.18, 4.71], "La39": [11.76, 4.17, 5.85], "La40": [5.72, 6.07, 4.36], "O41": [1.28, 5.56, 4.44], "O42": [7.33, 2.75, 6.08], "O43": [3.36, 7.13, 7.6], "O44": [3.71, 10.76, 5.29], "O45": [0.57, 4.78, 10.4], "O46": [0.65, 4.05, 1.26], "O47": [6.18, 4.0, 3.33], "O48": [9.81, 8.0, 6.74], "O49": [10.39, 4.13, 7.82], "O50": [10.37, 5.54, 11.78], "O51": [1.6, 6.52, 2.13], "O52": [5.59, 8.24, 2.98], "O53": [10.62, 2.73, 10.26], "O54": [3.95, 7.62, 4.88], "O55": [0.37, 1.1, 1.44], "O56": [0.27, 11.3, 4.45], "O57": [4.21, 1.91, 6.73], "O58": [7.97, 4.56, 0.73], "O59": [7.68, 6.02, 5.65], "O60": [5.67, 0.47, 2.84], "O61": [3.89, 11.07, 8.88], "O62": [7.95, 8.91, 4.85], "O63": [5.5, 5.18, 7.59], "O64": [4.57, 0.56, 11.78], "O65": [6.98, 10.54, 9.57], "O66": [6.76, 0.09, 5.89], "O67": [8.96, 8.67, 9.75], "O68": [10.04, 4.19, 3.05], "O69": [8.24, 6.74, 2.93], "O70": [0.88, 0.83, 9.75], "O71": [9.0, 8.17, 0.66], "O72": [8.63, 1.03, 7.84], "O73": [10.56, 8.61, 4.11], "O74": [3.9, 8.3, 0.52], "O75": [3.51, 2.04, 3.46], "O76": [5.0, 4.6, 11.41], "O77": [1.57, 5.28, 7.17], "O78": [6.25, 2.41, 9.78], "O79": [0.03, 8.04, 11.41], "O80": [7.87, 0.39, 11.73], "O81": [1.45, 2.37, 7.29], "O82": [3.27, 2.47, 9.64], "O83": [7.38, 6.99, 8.41], "O84": [0.79, 8.71, 8.48], "O85": [0.81, 2.84, 4.17], "O86": [2.38, 6.3, 11.37], "O87": [0.66, 8.92, 2.25], "O88": [4.34, 5.53, 1.93], "O89": [7.73, 10.12, 2.48], "O90": [8.55, 4.74, 9.77], "O91": [3.21, 2.45, 0.76], "O92": [10.98, 6.78, 9.23], "O93": [10.46, 10.18, 11.24], "O94": [8.55, 0.73, 3.67], "O95": [9.59, 10.79, 5.82], "O96": [1.53, 11.2, 7.26], "O97": [5.04, 7.38, 10.07], "O98": [10.53, 10.5, 2.21], "O99": [6.37, 6.52, 0.77], "O100": [2.69, 10.86, 2.4], "O101": [8.95, 1.99, 1.43], "O102": [11.03, 6.82, 1.89], "O103": [10.78, 6.1, 4.76], "O104": [10.59, 10.38, 8.38], "O105": [6.18, 2.34, 0.9], "O106": [5.63, 8.85, 7.11], "O107": [10.41, 2.08, 5.74], "O108": [6.72, 9.26, 11.9], "O109": [1.3, 8.08, 5.16], "O110": [3.8, 4.85, 5.26], "Na111": [5.25, 3.49, 8.43]}}, "gap_in_hse06_ev": 5.37, "gap_in_r2scan_ev": 4.3, "levels": [{"charges": "+1/0", "above_valence_edge_in_hse06_ev": 4.39, "below_conduction_edge_in_hse06_ev": 0.98, "above_valence_edge_in_r2scan_ev": 3.6, "notes_on_hse06": ["Here a carrier lies mainly on the film's atoms beyond the defect's first neighbours at charge 0, in a trap that the film has anyway or that the defect made."]}], "states_in_hse06": [{"charge": "+1", "unpaired_electrons": 0, "lowest_of_the_charges_tried_at_fermi_levels": "below 4.39 eV", "formation_energy_in_r2scan_ev": -2.53, "correction_included_in_hse06_ev": 0.16, "bonds_of_the_added_Na": "O at 2.15, O at 2.18, O at 2.21, O at 2.31 Å", "unpaired_electrons_tried_in_either_method": [0], "starts": {"HSE06": 1, "r²SCAN": 8}, "largest_force_ev_per_angstrom": 0.027, "relaxed_positions_of_atoms_that_moved_over_0.15_angstrom": {"La21": [8.09, 6.82, 10.68], "La31": [8.05, 4.68, 7.31], "Na111": [6.18, 4.62, 9.72]}}, {"charge": "0", "unpaired_electrons": 1, "carriers": "some trapped elsewhere in the film", "lowest_of_the_charges_tried_at_fermi_levels": "above 4.39 eV", "formation_energy_in_r2scan_ev": 1.07, "bonds_of_the_added_Na": "O at 2.16, O at 2.19, O at 2.22, O at 2.37, O at 2.43 Å", "atoms_with_most_spin": [{"atom": "La25", "spin": 0.21, "from_the_added_atom_angstrom": 5.6, "bonds": "O at 2.32, O at 2.34, O at 2.37, O at 2.43, O at 2.55 Å"}, {"atom": "La32", "spin": 0.19, "from_the_added_atom_angstrom": 6.2, "bonds": "O at 2.27, O at 2.37, O at 2.46, O at 2.53, O at 2.58, O at 2.79 Å"}, {"atom": "Hf17", "spin": 0.15, "from_the_added_atom_angstrom": 3.1, "bonds": "O at 1.99, O at 2.02, O at 2.05, O at 2.05, O at 2.12 Å"}], "other_minima": [{"uncorrected_energy_over_this_in_hse06_ev": 0.31, "unpaired_electrons": 1}], "unpaired_electrons_tried_in_either_method": [1], "starts": {"HSE06": 3, "r²SCAN": 14}, "largest_force_ev_per_angstrom": 0.045, "relaxed_positions_of_atoms_that_moved_over_0.15_angstrom": {"Hf13": [4.63, 2.44, 11.19], "La31": [8.02, 4.71, 7.31], "La32": [3.19, 9.58, 7.33], "O44": [3.72, 10.8, 5.49], "O61": [3.94, 11.26, 8.95], "O76": [4.94, 4.45, 11.56], "O97": [5.33, 6.88, 10.17], "Na111": [6.09, 4.62, 9.75]}}]}